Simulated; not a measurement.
{"formula": "SrCaCdBi2", "space_group": "Cmc2_1", "property": "relaxed structure and formation energy", "method": {"name": "r²SCAN+rVV10", "program": "our DFT code"}, "notes": ["A learned potential took the relaxation's first steps, and DFT finished it. No distortion of lower symmetry was looked for, except any that an order of spins or orbitals brings, so the crystal may be unstable against one.", "The hull is built from a list of measured and predicted phases of these elements, in the same method. Most of those were relaxed by a learned potential and then loosely by DFT, which in a few left the potential's cell as it was.", "Without spin–orbit coupling, which lowers free atoms of Tl, Pb, Bi and Po, the cohesive energy is too high.", "A label such as Bi1 counts that element's sites, in the structure's order.", "Our list of phases has no other structure of this formula, so none was compared.", "Without spin–orbit coupling, the gap in r²SCAN+rVV10 of a compound of Pb, Bi or Po can be far wider than the real one, as it is in PbTe and Bi₂Te₃.", "With spin–orbit coupling a gap in r²SCAN+rVV10 is usually too narrow, so it needn't be nearer the real one than the gap without."], "caution": "Some of these results are doubtful; see the notes after them.", "structure": {"cell": {"a": 4.774, "b": 17.41, "c": 8.046}, "sites": [["Sr", "4a", 0, 0.0296, 0], ["Ca", "4a", 0, 0.2034, 0.353], ["Cd", "4a", 0, 0.4067, 0.1635], ["Bi", "4a", 0, 0.1819, 0.751], ["Bi", "4a", 0, 0.4262, 0.7863]], "relaxed_in": "r²SCAN+rVV10", "before_relaxation": {"source": "a calculated one from the Open Quantum Materials Database", "space_group": "Cmc2_1", "cell": {"a": 4.846, "b": 17.603, "c": 7.979}, "sites": [["Sr", "4a", 0, 0.0269, 0], ["Ca", "4a", 0, 0.203, 0.3523], ["Cd", "4a", 0, 0.4057, 0.1673], ["Bi", "4a", 0, 0.1826, 0.7593], ["Bi", "4a", 0, 0.4244, 0.783]]}}, "values": {"formation_energy_eV_per_atom": -0.825, "energy_above_hull_meV_per_atom": 24, "cohesive_energy_eV_per_atom": 2.94, "band_gap_eV": 0.34, "gap_is_direct": true, "least_direct_gap_eV": 0.34, "density_g_per_cm3": 6.54, "volume_Å3_per_atom": 33.44, "magnetic_order": "none", "formation_energy_with_spin_orbit_eV_per_atom": -0.807, "band_gap_with_spin_orbit_eV": 0.0, "states_at_fermi_level_with_spin_orbit_per_eV_per_atom": null, "dimensions_of_bonding": 3, "is_polar": true, "nearest_neighbours_Å": {"Cd–Bi": 2.93, "Ca–Bi": 3.22, "Sr–Bi": 3.32}, "neighbours": {"Sr": "5 Bi (1 at 3.32, 2 at 3.41 and 2 at 3.45 Å), 4 Cd (2 at 3.46 and 2 at 3.78 Å), 2 Ca at 4.15 and 4.23 Å and 2 Sr at 4.15 Å [1 more Bi at 4.20 Å]", "Ca": "5 Bi (3 at 3.22 and 2 at 3.33 Å), 3 Cd (1 at 3.85 and 2 at 3.95 Å) and 2 Sr at 4.15 and 4.23 Å", "Cd": "4 Bi (2 at 2.93, 1 at 3.05 and 1 at 3.07 Å), 4 Sr (2 at 3.46 and 2 at 3.78 Å) and 3 Ca (1 at 3.85 and 2 at 3.95 Å)", "Bi1": "2 Cd at 2.93 Å, 3 Ca at 3.22 Å and 1 Sr at 3.32 Å", "Bi2": "2 Cd at 3.05 and 3.07 Å, 2 Ca at 3.33 Å and 4 Sr (2 at 3.41 and 2 at 3.45 Å)"}, "lowest_mixture_of_other_formulas": [{"formula": "Ca2CdBi2", "space_group": "Pnma", "share_of_atoms": 0.5, "formation_energy_eV_per_atom": -0.812, "structure_is_by_analogy": true}, {"formula": "Sr2CdBi2", "space_group": "Cmc2_1", "share_of_atoms": 0.5, "formation_energy_eV_per_atom": -0.887, "structure_is_by_analogy": true}], "energy_above_that_mixture_meV_per_atom": 24}, "notes_on_the_results": {"notes": ["The values with spin–orbit coupling rest on a further run, with no atom moved. All the others leave it out. In our tests on six compounds, our DFT code and VASP differed by 0.01 eV per atom on average in the coupling's effect on the formation energy. Its states at the Fermi level have no value with spin–orbit coupling, since the mesh of k-points doesn't resolve so few.", "With a gap as narrow as this crystal's, r²SCAN+rVV10 can put the wrong valley lowest, as it does in Ge.", "The formation energy is relative to fcc Sr (ferromagnetic in r²SCAN+rVV10, unlike the real metal; the moments lower that metal by about 8 meV per Sr atom), fcc Ca, hcp Cd and rhombohedral Bi.", "No moments survive from a start with parallel spins.", "The band gap is direct, at Γ.", "With spin–orbit coupling any gap is at most 0.02 eV."], "on_the_method": {"known_error": "On compounds with a large volume per atom in our tests, it missed measured formation enthalpies by 0.06 eV per atom and volumes by 1.7% on average. Its competing phases and elements may have used any of our builds. Put on one zero, their energies agreed within 0.13 meV per atom in nine of ten, but about one magnetic run in fifty ended in another state."}}, "run_times": {"relaxation_and_ground_state": ["The learned potential PET-MAD, first guess at the structure, which DFT may not use (10 atoms): 18 s on 4 vCPUs (AMD EPYC).", "Our DFT code, r²SCAN+rVV10 single point, 6 runs (10 atoms): from 18 s (48 k-points, light settings) to 45 s (192 k-points) on 4 vCPUs (Intel Xeon), summing to 3.2 min.", "Our DFT code, r²SCAN+rVV10 relaxation (10 atoms, 72 k-points, 5 steps): 10 s on 16 vCPUs (AMD EPYC).", "Our DFT code, r²SCAN+rVV10 single point with band energies (10 atoms, 80 k-points, bands at 102 k-points): 13 s on 16 vCPUs (AMD EPYC).", "Our DFT code, r²SCAN+rVV10 single point with band energies (10 atoms, 80 k-points, bands at 4 k-points): 28 s on 4 vCPUs (Intel Xeon).", "Our DFT code, r²SCAN+rVV10+SOC single point with band energies, 2 runs (10 atoms, 48 k-points): 11 s (bands at 9 k-points) and 35 s (with a search for the band edges over many further k-points) on 16 vCPUs.", "Our DFT code, r²SCAN+rVV10+SOC single point with density of states (10 atoms, 72 k-points, 576-point k-mesh for the density of states): 4.9 min on 16 vCPUs (Intel Xeon).", "Together these used 1.9 vCPU-hours."]}}